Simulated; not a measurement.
{"formula": "C18H14BrN3O2S", "space_group": "P-1", "property": "spin–orbit splittings at the band edges", "method": {"name": "r²SCAN with spin–orbit coupling", "program": "dft", "known_error": "In our tests on 11 semiconductors with no atom heavier than tellurium, r²SCAN's split-off energies were typically 5% under the measured ones (in Carrier and Wei, arXiv:cond-mat/0403409), while its gaps are usually too narrow, and its spin splittings have had only one test against measurement (Sakano et al., arXiv:1205.3005)."}, "notes": ["The bands, and so the gap, were made self-consistent with spin–orbit coupling, with no atom moved.", "The crystal has an inversion, which with time reversal keeps every level twofold, so no band's spins are split.", "Coordinates of k are in the reciprocal axes of the conventional cell.", "The remaining notes are on the crystal's structure and ground state.", "In a crystal of molecules, the gap in r²SCAN+rVV10 was typically 35 to 45% narrower than by G₀W₀ in our tests."], "values": {"r²SCAN_gap_without_the_coupling_eV": 2.49, "r²SCAN_gap_with_the_coupling_eV": 2.49, "valence_top_at": "zone-boundary point k = (0.5, 0.5, 0)", "conduction_bottom_at": "zone-boundary point k = (0.5, 0.5, 0.5)", "valence_spin_splitting_meV": 0, "valence_spin_splitting_coefficient_α_eV_Å": 0, "conduction_spin_splitting_meV": 0, "conduction_spin_splitting_coefficient_α_eV_Å": 0}, "structure": {"cell": {"a": 4.985, "b": 9.496, "c": 17.906, "alpha": 84.08, "beta": 82.02, "gamma": 88.69}, "sites": [["C", "2i", 0.0152, 0.3745, 0.3172], ["C", "2i", 0.0542, 0.5534, 0.6194], ["C", "2i", 0.1327, 0.6003, 0.7431], ["C", "2i", 0.178, 0.0764, 0.7022], ["C", "2i", 0.201, 0.137, 0.7711], ["C", "2i", 0.2164, 0.9587, 0.59], ["C", "2i", 0.2699, 0.4574, 0.6166], ["C", "2i", 0.2813, 0.2841, 0.9076], ["C", "2i", 0.3136, 0.8276, 0.0106], ["C", "2i", 0.3291, 0.3424, 0.9721], ["C", "2i", 0.3521, 0.5082, 0.7403], ["C", "2i", 0.3595, 0.8858, 0.0755], ["C", "2i", 0.3937, 0.1018, 0.8158], ["C", "2i", 0.422, 0.4356, 0.6765], ["C", "2i", 0.4359, 0.1679, 0.8826], ["C", "2i", 0.463, 0.7042, 0.4534], ["C", "2i", 0.4668, 0.7814, 0.5228], ["C", "2i", 0.4693, 0.7134, 0.9864], ["H", "2i", 0.0615, 0.4279, 0.4277], ["H", "2i", 0.0539, 0.2205, 0.7833], ["H", "2i", 0.1845, 0.3011, 0.3153], ["H", "2i", 0.1221, 0.3285, 0.8766], ["H", "2i", 0.1431, 0.8993, 0.4867], ["H", "2i", 0.1566, 0.8717, 0.9786], ["H", "2i", 0.2079, 0.4316, 0.9909], ["H", "2i", 0.239, 0.9755, 0.0943], ["H", "2i", 0.2698, 0.6482, 0.4582], ["H", "2i", 0.4055, 0.6358, 0.3251], ["H", "2i", 0.4349, 0.6681, 0.9355], ["H", "2i", 0.4699, 0.492, 0.787], ["H", "2i", 0.4709, 0.7821, 0.4034], ["H", "2i", 0.4628, 0.9823, 0.1991], ["O", "2i", 0.3155, 0.3899, 0.5522], ["O", "2i", 0.3705, 0.2395, 0.4324], ["N", "2i", 0.0047, 0.1245, 0.6564], ["N", "2i", 0.0283, 0.0581, 0.5925], ["N", "2i", 0.2637, 0.88, 0.5302], ["S", "2i", 0.3875, 0.9401, 0.6679], ["Br", "2i", 0.0246, 0.6945, 0.8317]], "relaxed_in": "r²SCAN+rVV10", "starting_structure": "a measured one from the Crystallography Open Database"}, "ground_state": {"method": "r²SCAN+rVV10", "program": "dft", "energy_above_hull_meV_per_atom": 289, "magnetic_order": "none"}, "notes_on_the_results": {"notes": ["Without the coupling, neither edge is a threefold level that lies clear of the other bands, so no split-off energy is given.", "The remaining notes are on the crystal's structure and ground state.", "Its volume ends 7% smaller than in the measured structure from which it began. The calculation leaves out thermal and zero-point expansion."]}, "run_times": {"this_property": ["r²SCAN single point, 2 runs (78 atoms): 14 s (18 k-points) and 33 s (56 k-points) on 16 vCPUs (Intel Xeon).", "r²SCAN single point with band energies, 2 runs (78 atoms, 18 k-points): 40 s (bands at 53 k-points) and 47 s (bands at 81 k-points) on 16 vCPUs (Intel Xeon).", "r²SCAN+SOC single point with band energies (78 atoms, 18 k-points, with a search for the band edges over many further k-points): 50 s on 16 vCPUs (Intel Xeon).", "Together these used 49 vCPU-minutes."]}}